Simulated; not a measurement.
{"formula": "ZrCo2Ni4", "space_group": "I4/mmm", "property": "magnetic ground state among collinear orders", "method": {"name": "r²SCAN", "program": "dft", "known_error": "On metals of V to Ni other than oxides and halides in our tests, it told rightly whether a magnet has a net moment or is an antiferromagnet in 82 of 96, made strong magnets' net moments 14% too large on average, and gave moments to 13 of 22 that have no magnetic order. Its competing phases and elements may have used any of our builds. Put on one zero, their energies agreed within 0.13 meV per atom in nine of ten, but about one magnetic run in fifty ended in another state."}, "notes": ["The moments are spins alone, and a site's is that within a sphere whose radius is about 0.4 of its atom's shortest bond.", "Moments that are too large can reverse the polarisation's sign, as they do in iron.", "r²SCAN puts the magnetic metals Cr, Fe and Co too low in energy beside many of their compounds, so one that has been made can seem unstable, most of all where that element is among its competing phases.", "In our tests r²SCAN made most magnetic metals' net moments too large, a few by over half. A weak moment can be several times too large, and even a large one may not be real."], "caution": "Some of these results are doubtful; see the notes after them.", "structure": {"cell": {"a": 6.054, "c": 4.627}, "sites": [["Zr", "2a", 0, 0, 0], ["Co", "4d", 0, 0.5, 0.25], ["Ni", "8h", 0.3046, 0.3046, 0]], "relaxed_in": "r²SCAN", "starting_structure": "a calculated one from the Alexandria database"}, "values": {"magnetic_order": "ferromagnetic", "kind_of_order_is_decided_in_this_method": true, "net_moment_μB_per_formula_unit": 4.69, "magnetisation_T": 0.65, "site_moments_μB": {"Zr": -0.18, "Co": 1.95, "Ni": 0.42}, "spin_polarisation_at_fermi_level_percent": -54, "list_of_orders": [{"order": "parallel spins", "energy_meV_per_magnetic_atom": 0}, {"order": "spins opposed in none of the Co–Co pairs at 2.31 Å and 1/4 at 4.28 Å", "energy_meV_per_magnetic_atom": 59}, {"order": "spins opposed in none of the Co–Co pairs at 2.31 Å and half at 4.28 Å", "energy_meV_per_magnetic_atom": 111}, {"order": "spins opposed in half of the Co–Co pairs at 2.31 Å and none at 4.28 Å", "energy_meV_per_magnetic_atom": 157}, {"order": "spins opposed in all of the Co–Co pairs at 2.31 Å and none at 4.28 Å", "energy_meV_per_magnetic_atom": 368}]}, "ground_state": {"method": "r²SCAN", "program": "dft", "energy_above_hull_meV_per_atom": 79}, "notes_on_the_results": {"notes": ["By their coarse meshes of k-points, the list's energies can be several meV off.", "The polarisation is averaged over about 0.1 eV, and is negative since it favours the minority spin.", "This is the lowest state found from 13 collinear starts. The list's distances and energies, per Co, are from rougher runs with fewer k-points, on the structure relaxed from parallel spins. With the two compared states relaxed and with the full k-points, the best other state of short period (spins opposed in none of the pairs at 2.31 Å and half at 4.28 Å) lies 102 meV per Co higher. An order that turns over less often, as with two layers up and two down, or unevenly, as with one spin in four, lies closer to parallel spins, at +59 meV per Co in the rougher runs, but isn't counted as the best other state. The list leaves out further states, from +163 up."]}}